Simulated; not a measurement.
{"formula": "Na2BeBr4", "space_group": "Pnma", "property": "band gap", "method": {"name": "HSE06, without phonons or spin–orbit coupling, but for the values that name the coupling", "program": "dft"}, "structure": {"cell": {"a": 13.906, "b": 8.428, "c": 6.464}, "sites": [["Na", "4a", 0, 0, 0], ["Na", "4c", 0.2297, 0.25, 0.4781], ["Be", "4c", 0.4089, 0.25, 0.8982], ["Br", "4c", 0.0572, 0.25, 0.7253], ["Br", "4c", 0.4095, 0.25, 0.2346], ["Br", "8d", 0.166, 0.5408, 0.2701]], "relaxed_in": "r²SCAN+rVV10", "starting_structure": "a guess, made by putting other elements into another crystal's structure, and relaxing or resizing it with learned potentials"}, "values": {"band_gap_eV": 5.92, "gap_type": "direct", "valence_top_at": "Γ", "conduction_bottom_at": "Γ", "least_direct_gap_eV": 5.92, "band_gap_with_spin_orbit_eV": 5.85}, "ground_state": {"method": "r²SCAN+rVV10", "program": "dft", "energy_above_hull_meV_per_atom": 0, "band_gap_eV": 5.31, "magnetic_order": "none"}, "notes_on_the_results": {"notes": ["The gap with spin–orbit coupling is HSE06's, less the 0.07 eV that the coupling takes from the gap in r²SCAN on this structure."], "on_the_method": {"known_error": "In our tests on ten ionic halides to which it gave 4 to 6 eV, HSE06 was 1.1 to 2.6 eV narrower than the measured band gap."}}, "run_times": {"this_property": ["HSE06 single point with band energies (28 atoms, 8 k-points, bands at 4 k-points): 28 s on 32 vCPUs (Intel Xeon).", "r²SCAN single point (28 atoms, 18 k-points): 28 s on 4 vCPUs (Intel Xeon).", "r²SCAN single point (28 atoms, 48 k-points): 16 s on 16 vCPUs (Intel Xeon).", "r²SCAN single point with band energies, 2 runs (28 atoms, 18 k-points): 14 s (bands at 7 k-points) and 42 s (bands at 80 k-points) on 16 vCPUs (Intel Xeon).", "r²SCAN+SOC single point with band energies (28 atoms, 18 k-points, with a search for the band edges over many further k-points): 29 s on 16 vCPUs (Intel Xeon).", "Together these used 44 vCPU-minutes.", "Of these, the runs added for a study of the band edges with spin–orbit coupling (methods run: r²SCAN, r²SCAN+SOC) used 29 vCPU-minutes.", "A calculation may also rest on runs that weren't added for it."]}}